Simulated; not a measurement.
{"formula": "V2O3F", "space_group": "Amm2", "property": "lattice thermal conductivity", "of": {"temperature_K": 600}, "method": {"name": "the phonons' Boltzmann equation with three-phonon, four-phonon and isotope scattering but none by spins, and wave-like tunnelling between branches, on forces from r²SCAN+U", "program": "The DFT code, phono3py 4.13 and FourPhonon 1.3, with our own scripts for the force constants", "known_error": "In our test of r²SCAN near 300 K on 44 crystals that are bonded in three dimensions, it lay typically 13% above single crystals' measured values and 50% above polycrystals', and one in ten was off by a factor of 2. None of those was a metal or a magnet, or held hydrogen."}, "notes": ["The crystal is taken as perfectly ordered, and any mixing of its elements on one kind of site, as in a solid solution, would usually lower the conductivity, and greatly if their masses differ widely.", "The conductivity is a mean over directions, for the perfect lattice as it is at 0 K, whether or not that survives to this temperature.", "The force constants were fitted to the forces in 244 randomly displaced supercells, with Born charges found by perturbation theory with PBEsol+U, on the crystal as relaxed in that, with a U of 2.4 eV on V.", "The forces are those of the ferromagnetic state that was calculated, at 0 K. Heat that the spins carry is left out, and so is their scattering of phonons. That scattering would lower the lattice's part, above all where the spins are disordered. In our test at 300 K, MnF₂, MnO and MnTe, and NiO and Fe₂O₃ with a U, came out at 0.7 to 1.4 times their measured conductivities, but Cr₂O₃ at 3.4 times.", "The strongest bonds set the cubic forces' share, which says little of a loosely held atom.", "The carriers' medians are weighted by the heat that each mode carries, and that of the free path needn't be the product of the other two. These medians follow whichever modes still carry the heat, so more scattering can raise them.", "The carriers' speed along a direction is only its part that way, and the figures that name no direction are of the mean.", "Branches are counted from the lowest at each wavevector.", "The phonons' mesh has 2,142 wavevectors, and a listed mode's share of the heat is that of all its equivalent wavevectors together. The modes nearest Γ also stand for the longer waves that the mesh misses, so their shares, and those of the lowest frequencies, depend on the mesh.", "Tunnelling between branches is in the conductivity, and is left out of the shares of the heat and of the medians.", "An element's sites are numbered in the order in which the structure lists them.", "The heat capacity and the diffusivity too are the vibrations' alone.", "Wavevectors q are in the reciprocal axes of the conventional cell.", "The remaining notes are on the crystal's structure and ground state.", "In our tests on oxides, the gap in r²SCAN with a U missed measured ones by 0.5 eV on average, and was about as often too wide as too narrow.", "r²SCAN+U can choose the wrong magnetic order, or give one to a crystal that really has none."], "caution": "The crystal's structure or ground state is in some doubt; see the notes after the results.", "values": {"conductivity_W_per_m_K": 7.9, "conductivity_by_axis_W_per_m_K": {"a": 11, "b": 8.1, "c": 4.2}, "isotopically_pure_conductivity_W_per_m_K": 7.9, "conductivity_in_100_nm_grains_W_per_m_K": 6.4, "conductivity_by_axis_within_one_100_nm_grain_W_per_m_K": {"a": 9.4, "b": 6.4, "c": 3.5}, "frequency_below_which_heat_is_carried_in_100_nm_grains_cm-1": {"50%": 150, "90%": 348}, "percent_of_heat_by_the_lowest_three_branches_in_100_nm_grains": 65, "lattice_thermal_diffusivity_mm2_per_s": 2.2, "isochoric_heat_capacity_MJ_per_m3_K": 3.67, "heat_carriers": {"median_free_path_nm": 9.8, "median_speed_km_per_s": 4.0, "median_lifetime_ps": 2.2, "percent_of_heat_capacity_that_carries_half_the_heat": 2.1}, "heat_carriers_along_the_best_direction": {"median_speed_km_per_s": 3.4, "median_lifetime_ps": 1.9, "percent_of_heat_capacity_that_carries_half_the_heat": 2.0}, "heat_carriers_along_the_worst_direction": {"median_speed_km_per_s": 2.5, "median_lifetime_ps": 2.4, "percent_of_heat_capacity_that_carries_half_the_heat": 0.84}, "frequency_below_which_heat_is_carried_cm-1": {"50%": 127, "90%": 326}, "percent_of_heat_by_frequency_cm-1": {"0 to 50": 13, "50 to 100": 25, "100 to 150": 20, "150 to 200": 16, "200 to 250": 9, "250 to 300": 5, "300 to 350": 4, "350 to 400": 3, "400 to 450": 2, "over 450": 4}, "percent_of_heat_by_branch": {"1": 21, "2": 29, "3": 21, "4": 8, "5": 5, "6": 2, "7 to 18": 13}, "modes_that_carry_the_most_heat": [{"branch": 3, "at": "q = (1/17, 0, 0)", "equivalent_wavevectors": 2, "frequency_cm-1": 59, "speed_km_per_s": 8.8, "lifetime_ps": 26, "percent_of_heat": 3.2}, {"branch": 3, "at": "q = (0, 1/9, 1/7)", "equivalent_wavevectors": 4, "frequency_cm-1": 67, "speed_km_per_s": 8.6, "lifetime_ps": 8.2, "percent_of_heat": 1.6}, {"branch": 3, "at": "q = (1/17, 1/9, 0)", "equivalent_wavevectors": 4, "frequency_cm-1": 79, "speed_km_per_s": 8.8, "lifetime_ps": 8.1, "percent_of_heat": 1.6}, {"branch": 1, "at": "q = (0, 1/9, 0)", "equivalent_wavevectors": 2, "frequency_cm-1": 18, "speed_km_per_s": 3.1, "lifetime_ps": 120, "percent_of_heat": 1.4}, {"branch": 3, "at": "q = (1/17, 1/9, 1/7)", "equivalent_wavevectors": 8, "frequency_cm-1": 89, "speed_km_per_s": 8.0, "lifetime_ps": 4.7, "percent_of_heat": 1.4}, {"branch": 3, "at": "q = (0, 1/9, 0)", "equivalent_wavevectors": 2, "frequency_cm-1": 60, "speed_km_per_s": 10.0, "lifetime_ps": 10, "percent_of_heat": 1.3}, {"branch": 2, "at": "q = (0, 1/9, 0)", "equivalent_wavevectors": 2, "frequency_cm-1": 26, "speed_km_per_s": 4.5, "lifetime_ps": 50, "percent_of_heat": 1.3}, {"branch": 2, "at": "q = (1/17, 0, 0)", "equivalent_wavevectors": 2, "frequency_cm-1": 31, "speed_km_per_s": 4.7, "lifetime_ps": 38, "percent_of_heat": 1.3}], "heat_capacity_weighted_anharmonic_linewidth_percent_of_frequency": 2.8, "cubic_forces_at_classical_thermal_displacements_percent_of_harmonic": 24, "four_phonon_percent_of_heat_carrying_phonons_scattering": 9, "tunnelling_percent_of_conductivity": 6}, "structure": {"cell": {"a": 2.984, "b": 6.293, "c": 6.684}, "sites": [["V", "2a", 0, 0, 0], ["V", "2b", 0.5, 0, 0.4554], ["O", "2a", 0, 0, 0.2628], ["O", "4e", 0.5, 0.1942, 0.9601], ["F", "2a", 0, 0, 0.6617]], "relaxed_in": "r²SCAN+U (U = 1 eV on V)", "starting_structure": "a calculated one from the Alexandria database"}, "ground_state": {"method": "r²SCAN+U", "program": "dft", "energy_above_hull_meV_per_atom": 5, "magnetic_order": "ferromagnetic"}, "notes_on_the_results": {"notes": ["The conductivity would be 10% higher without four-phonon scattering, and 1% lower in the relaxation-time approximation.", "Our own correction for the longest sound waves, which phono3py's mesh samples poorly, gives 8% of the conductivity.", "The grains' walls are taken to scatter every phonon. The conductivity in grains includes 0.50 W/(m K) of tunnelling, which was calculated again with the walls' scattering added to the modes' widths. The values by axis within one grain include tunnelling.", "Tunnelling isn't calculated again for the mean values without four-phonon scattering and with one isotope of each element, but is held at 0.49 W/(m K).", "By the fitted force constants, the lowest optical mode at Γ is 135 cm⁻¹, with 58% of its kinetic energy on O (39% on O2 and 19% on O1) and 40% on F; and the lowest mode of the waves that double the cell, at the zone-boundary point q = (0, 0, 1), is 101 cm⁻¹, moving the atoms mostly along c, with 77% of its kinetic energy on V (41% on V1 and 36% on V2) and 16% on O. A mode can be low because its atoms are heavy, so these shares needn't show which atom is held most loosely.", "A separate calculation of its harmonic spectrum, by frozen waves, found no imaginary mode at its own wavevectors.", "The remaining notes are on the crystal's structure and ground state.", "The crystal lies 5 meV per atom above another structure of this formula, one from the Materials Project in space group Imma."]}, "run_times": {"this_property": ["Drawing of randomly displaced supercells: 2 s on 4 vCPUs (AMD EPYC).", "r²SCAN+U single point, 248 runs (spin-polarised): from 18 s (18 atoms, 100 k-points) to 3.6 min (30 atoms, 108 k-points) on 16 vCPUs, summing to 4.2 h.", "PBEsol+U single point, 6 runs (6 atoms, spin-polarised): from 5 s (72 k-points, light settings) to 19 s (576 k-points) on 4 vCPUs (Intel Xeon), summing to 59 s.", "PBEsol+U search for the lowest filling of the orbitals, 2 runs (6 atoms, 54 k-points, spin-polarised, light settings): 5 to 25 s each on 4 vCPUs (Intel Xeon).", "PBEsol+U relaxation (6 atoms, 300 k-points, spin-polarised, 6 steps): 22 s on 4 vCPUs (Intel Xeon).", "PBEsol+U single point with band energies, 3 runs (6 atoms, 576 k-points, spin-polarised): from 17 s (bands at 51 k-points) to 25 s (bands at 325 k-points) on 4 vCPUs (Intel Xeon), summing to 60 s.", "PBEsol+U DFPT permittivity and Born charges with their ground state (6 atoms, 576 k-points, further k-points of its own for the field's response, spin-polarised): 51 s on 16 vCPUs (Intel Xeon).", "phono3py and FourPhonon, phonon Boltzmann transport with three-phonon scattering and randomly sampled four-phonon processes, after a fit of force constants to given forces (6 atoms, 2,142 three-phonon q-points): 5.0 min on 16 vCPUs (AMD EPYC).", "Together these used 69 vCPU-hours."]}}